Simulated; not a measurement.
{"formula": "ZrW2O8", "space_group": "P2_13", "property": "point defect", "of": {"defect": "interstitial H"}, "method": {"name": "DD-RSH-CAM supercell at one k-point, with the atoms held where r²SCAN left them after a search in PBEsol, and corrected for its size", "program": "VASP 6.6.1, with our DFT code for the band gap and the permittivities, and pydefect 0.10.1 for the correction"}, "notes": ["Charges from +1 to −1 were calculated, in a supercell of 88 atoms whose images lie 13.0 Å apart. There, at one mean-value k-point, away from Γ, VASP relaxed eleven defect structures with PBEsol, and then, with r²SCAN, the best at each charge that the defect held. A relaxation stops, often at its first step in the second functional, once it is predicted to gain under 4 meV more in the first or 8 meV in the second, and that gain is counted. One that runs out of steps may have up to 50 meV left. The size correction (after Kumagai and Oba) uses a static permittivity of 11.5.", "Only its likeliest places were calculated, so a lower one may have been missed. Only the nearest neighbours are listed, so longer bonds may be left out.", "The remaining notes are on the crystal's structure and ground state.", "In a wide-gap oxide of Ti, V, Nb, Ta, Mo or W, the gap in r²SCAN is typically 0 to 15% below the measured edge of absorption, by our tests."], "caution": "Some of these results are doubtful; see the notes after them.", "values": {"host_band_gap_eV": 7.2, "stable_charges": [1, 0, -1], "transition_levels": [{"charges": "+1/0", "above_valence_band_eV": 4.99, "below_conduction_band_eV": 2.2}, {"charges": "0/-1", "above_valence_band_eV": 6.66, "below_conduction_band_eV": 0.53}]}, "structure": {"cell": {"a": 9.21}, "sites": [["Zr", "4a", 0.2516, 0.2516, 0.2516], ["W", "4a", 0.5914, 0.5914, 0.5914], ["W", "4a", 0.8497, 0.8497, 0.8497], ["O", "4a", 0.484, 0.484, 0.484], ["O", "4a", 0.7409, 0.7409, 0.7409], ["O", "12b", 0.036, 0.8064, 0.8166], ["O", "12b", 0.0442, 0.3036, 0.188]], "relaxed_in": "r²SCAN", "starting_structure": "a measured one from the Crystallography Open Database"}, "ground_state": {"method": "r²SCAN", "program": "our DFT code", "energy_above_hull_meV_per_atom": 47, "magnetic_order": "none"}, "notes_on_the_results": {"notes": ["VASP then ran DD-RSH-CAM on three of the defect's structures and on the perfect cell, with the atoms held. Those are the states that were stable in r²SCAN or might become so, and the hybrid hasn't tested any other charge. The valence-band top is the perfect cell's highest level, moved by r²SCAN's step from its k-point to the true top, and the gap of 7.2 eV is DD-RSH-CAM's by our DFT code. These values leave out spin–orbit coupling, which narrows the ground state's gap by 0.04 eV. DD-RSH-CAM's share of exact exchange falls from 100% at short range to 30% at long range, which is the inverse of the crystal's electronic permittivity, and is half way between at 0.4 Å. Where a band edge is made of d levels whose shell isn't full, DD-RSH-CAM's gap can be far too wide: by 1 to 3 eV in the monoxides from MnO to NiO (Liu et al., 2020, J. Phys.: Condens. Matter 32, 015502). In our tests it is 0.7 eV too wide in TiO₂, whose shell is empty, and in LiCoO₂, whose cobalt has no moment, it is 6.5 eV where HSE06 gives 4.2.", "As the Fermi level rises through the gap, the defect's charge goes from +1 to 0, then −1. (+1/0) lies 4.99 eV above the valence-band top and 2.20 eV below the conduction-band bottom. (0/−1) lies 6.66 eV above the valence-band top and 0.53 eV below the conduction-band bottom.", "Counting from the valence-band top, the study from r²SCAN's energies, in HSE06's gap of 5.2 eV, has (+1/0) at 4.10 eV; (0/−1) at 4.24 eV. That puts (+1/0) 1.08 eV and (0/−1) 0.94 eV below HSE06's conduction-band bottom.", "At a charge of +1, it has 1 O at 0.98 Å. At a charge of 0, with one unpaired electron and 81% of the atoms' spin on one W, it has 1 O at 0.97 Å. At a charge of −1, it has 1 W at 1.72 Å, and one O atom has moved 1.0 Å off its site.", "At a charge of 0, DD-RSH-CAM leaves a force of 1.5 eV/Å, net of any in the perfect cell, on an atom, so that state might gain up to some tenths of an eV by relaxing.", "The remaining notes are on the crystal's structure and ground state.", "Another structure of this formula, one built by analogy with a form of ZrMo₂O₈, in space group C2/m, lies 5 meV per atom below the crystal."], "on_the_method": {"known_error": "This sort of defect wasn't checked systematically, but donors' levels deeper than 0.1 eV were 0.4 eV from measured ones on average, and anion vacancies' 0.2 eV."}}, "run_times": {"this_property": ["Our DFT code, r²SCAN DFPT permittivity and Born charges with their ground state (44 atoms, 3×3×3 k-mesh, further k-points of its own for the field's response): 39 s on 16 vCPUs (AMD EPYC).", "Our DFT code, RPA@r²SCAN dielectric matrix at one q-point with its ground state (44 atoms, 1 k-point, 3,258 empty bands, 100 eV screening cutoff): 86 s on 16 vCPUs (AMD EPYC).", "Our DFT code, DD-RSH-CAM single point (44 atoms, 2×2×2 k-mesh): 2.2 min on 16 vCPUs (AMD EPYC).", "Our DFT code, DD-RSH-CAM's screened stand-in single point with band energies (44 atoms, 2×2×2 k-mesh, bands at 1 k-point): 2.8 min on 16 vCPUs (AMD EPYC).", "Our DFT code, HSE06 single point with band energies (44 atoms, 2×2×2 k-mesh, bands at 1 k-point): 3.4 min on 16 vCPUs (AMD EPYC).", "Our DFT code, r²SCAN single point with band energies (44 atoms, 32 k-points, bands at 4 k-points): 14 s on 16 vCPUs (AMD EPYC).", "Our DFT code, r²SCAN DFPT Γ-point phonons, permittivity and Born charges with their ground state (44 atoms, 3×3×3 k-mesh, further k-points of its own for the field's response): 4.0 min on 16 vCPUs (AMD EPYC).", "pydefect, finite-size charge corrections, 13 runs: 2 to 3 s each on 4 vCPUs, summing to 28 s.", "Its runs, timed or not, include those on the perfect crystal, and the semilocal search for the defect's structures."]}}